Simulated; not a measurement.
{"material": "a (111) superlattice of rock-salt MgO and ZnO, with 2 and 1 planes of cations in turn, stress-free", "wanted": "its energy against competing phases", "series": ["a (111) superlattice of rock-salt MgO and another oxide, with 2 and 1 planes of cations in turn, stress-free: that oxide changes", "a (hkl) superlattice of rock-salt MgO and ZnO, with 2 and 1 planes of cations in turn, stress-free: the layers' plane changes", "a (111) superlattice of rock-salt MgO and ZnO, stress-free: the number of planes of each changes"], "method": "Plane-wave PAW DFT in VASP 6.6.1 (a patched build, r10), at 0 K and without spin, in a neutral periodic cell, Mg₈Zn₄O₁₂. It has a cutoff of 600 eV, mostly the GW potentials, a correction for Pulay stress, and 9 k-points, moved a quarter of a step off Γ. The learned potential PET-MAD searched for distortions from 34 shaken starts, and PBEsol relaxed its lowest minimum. Each functional relaxed the atoms and the lattice itself, and went on downhill wherever a vibration at Γ was unstable, alone or with a strain, whose stiffness was taken from the learned potential. So only distortions with this cell's period were tried. Each other phase has its own search and relaxations, in a cell and on a k-mesh of its own. The wurtzite cell had no test of its vibrations in DFT. HSE06's energies are for the r²SCAN+rVV10 structures, as PBEsol's on a fine k-mesh plus the hybrid's change from it on a coarse one.", "definitions": "A formula unit is that of the undoped host, MgO, with its share of any added or missing atoms. Energies have no zero-point or thermal part, and no surfaces. A cell's framework is the bonds of the cations on Mg's sites, up to 1.3 times each one's mean length. The cell counts as its phase while it keeps most of the ideal framework's bonds, gains few others, and keeps roughly its shape, so it may be tilted, distorted, or rebuilt around a dopant. Coordinations are Hoppe's effective ones. Wurtzite includes its flattened form, in which each atom has five bonds. Other compounds of these elements, which weren't tried, may lie lower.", "known_errors": ["Against measurements, where the first method is judged by marks that were set beforehand.", "Whether (Be,Mg)O films grow as rock salt or as wurtzite, in r²SCAN+rVV10, PBEsol, the LDA and HSE06: it's right in 2, 2, 2 and 2 of 2 (mark 100%). That passes.", "No superlattice has a check against measurements.", "No energy of splitting has a check against measurements.", "In four cases, finer k-meshes moved these energies by up to 1.5 meV per formula unit (6% of that difference), and HSE06's by up to 4 meV (1% of that one).", "The learned potential slightly favours polar forms. Of the first 135 cells that were searched again from another seed, two ended lower, by 1 and 4 meV per formula unit. "], "a_formula_unit_could_split_into": {"rock-salt MgO": 0.667, "wurtzite ZnO": 0.333}, "its energy over the compounds into which it could split, in meV per formula unit": {"r²SCAN+rVV10": 50.0, "PBEsol": 70.9, "LDA": 68.3, "HSE06": 87.2, "methods_agree_on_the_sign": "yes"}, "each_phase_in_r²SCAN+rVV10": {"rock-salt": {"space_group": "P-3m1", "a_b_c_A": [4.212, 4.212, 4.212], "volume_per_formula_unit_A3": 18.68, "mean_bond_A_and_coordination": {"Mg": [2.094, 6.0], "Zn": [2.13, 6.0]}, "framework's_bonds": {"ideal": 72, "lost": 0, "new": 0}, "largest_shift_from_an_ideal_site_A": 0.04, "HSE06_gap_eV": 5.05}, "rock-salt MgO": {"space_group": "Fm-3m", "a_b_c_A": [4.187, 4.187, 4.187], "volume_per_formula_unit_A3": 18.35, "mean_bond_A_and_coordination": {"Mg": [2.093, 6.0]}, "framework's_bonds": {"ideal": 48, "lost": 0, "new": 0}, "largest_shift_from_an_ideal_site_A": 0.0, "HSE06_gap_eV": 6.66}, "wurtzite ZnO": {"space_group": "P6_3mc", "a_b_c_A": [3.227, 3.229, 5.207], "volume_per_formula_unit_A3": 23.5, "mean_bond_A_and_coordination": {"Zn": [1.969, 4.0]}, "framework's_bonds": {"ideal": 16, "lost": 0, "new": 0}, "largest_shift_from_an_ideal_site_A": 0.03, "HSE06_gap_eV": 2.57}}, "run_times": ["a search with the learned potential PET-MAD, 3 runs (8 to 24 atoms): 26 to 43 s each on 16 vCPUs (AMD EPYC, Intel Xeon).", "PBEsol relaxation in VASP, 6 runs (8 to 24 atoms): 9 to 100 s each on 16 vCPUs (AMD EPYC, Intel Xeon).", "PBEsol forces on displaced atoms in VASP, 2 runs (16 to 24 atoms): 86 to 243 s each on 16 vCPUs (AMD EPYC, Intel Xeon).", "r²SCAN+rVV10 relaxation in VASP, 3 runs (8 to 24 atoms): 81 to 605 s each on 16 vCPUs (AMD EPYC, Intel Xeon).", "PBEsol permittivity and Born charges by perturbation theory in VASP, 3 runs (16 to 24 atoms): 111 to 235 s each on 16 vCPUs (AMD EPYC, Intel Xeon).", "r²SCAN+rVV10 forces on displaced atoms in VASP, 2 runs (16 to 24 atoms): 383 to 575 s each on 16 vCPUs (AMD EPYC, Intel Xeon).", "r²SCAN+rVV10 forces on a crystal that slides across the grid in VASP (24 atoms): 224 s on 16 vCPUs (AMD EPYC).", "r²SCAN+rVV10 relaxation under constant forces in VASP (24 atoms): 341 s on 16 vCPUs (Intel Xeon).", "r²SCAN+rVV10 levels on a fine mesh in VASP (24 atoms): 228 s on 16 vCPUs (AMD EPYC).", "PBEsol relaxation under constant forces in VASP (24 atoms): 70 s on 16 vCPUs (Intel Xeon).", "PBEsol levels on a fine mesh in VASP, 4 runs (8 to 24 atoms): 38 to 132 s each on 16 vCPUs (AMD EPYC, Intel Xeon).", "LDA relaxation in VASP, 3 runs (8 to 24 atoms): 22 to 141 s each on 16 vCPUs (AMD EPYC, Intel Xeon).", "LDA forces on displaced atoms in VASP, 2 runs (16 to 24 atoms): 42 to 145 s each on 16 vCPUs (AMD EPYC, Intel Xeon).", "LDA permittivity and Born charges by perturbation theory in VASP (24 atoms): 300 s on 16 vCPUs (Intel Xeon).", "LDA relaxation under constant forces in VASP (24 atoms): 112 s on 16 vCPUs (Intel Xeon).", "LDA levels on a fine mesh in VASP (24 atoms): 73 s on 16 vCPUs (Intel Xeon).", "HSE06 single point in VASP, 3 runs (8 to 24 atoms): 93 to 479 s each on 32 vCPUs (AMD EPYC, Intel Xeon).", "dielectric-dependent hybrid single point in VASP (24 atoms): 359 s on 32 vCPUs (AMD EPYC)."]}